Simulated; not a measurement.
{"formula": "Li", "space_group": "Im-3m", "property": "a first look at the mean thermal expansion and, from orthorhombic up, each axis's", "method": {"name": "quasi-harmonic phonons in a learned potential, starting from the crystal as relaxed in r²SCAN", "program": "the learned potential PET-OMat", "settings": {"potential": "PET-OMat"}, "run_in": "PET-OMat", "by_quantity": ["bulk modulus: PET-OMat, Reuss's bound at 300 K, on a structure that the potential relaxed and DFT didn't", "Grüneisen parameter, linear thermal expansion: PET-OMat, quasi-harmonic to first order, on a structure that the potential relaxed and DFT didn't, at 300 K", "heat capacity: PET-OMat, quasi-harmonic to first order, at constant pressure, on a structure that the potential relaxed and DFT didn't, at 300 K"], "in_general": "The potential, not DFT, relaxes the crystal, whose phonons are calculated with it pulled and pushed. Grüneisen's relation gives the expansion, at the volume of 0 K. A potential's phonons can change erratically with strain. Which axis expands most is often wrong. The potential gives the forces and stresses. Our own scripts relax the crystal and take its compliance and force constants by finite differences, phonopy interpolates those, and the scripts sum over the modes.", "caveats": ["This first-order formula was chosen here over the full quasi-harmonic one because it matched measured expansions better, and this crystal may have been among those compared."]}, "notes": ["Thermal expansion, quasi-harmonic to first order, in the learned potential PET-OMat, which learned PBE. The potential itself relaxed the crystal, to 20.32 Å³ per atom, and every value here is for that structure, which DFT didn't relax. The phonons are on a dense mesh, with the crystal pulled and pushed a little. It leaves out electrons, spins, defects, melting and other changes of phase, and any anharmonicity beyond the modes' shift with strain."], "values": {"mean_linear_thermal_expansion_at_300_K_by_a_learned_potential_in_10⁻⁶/K": 40.9, "mean_linear_thermal_expansion_from_300_to_1000_K_by_a_learned_potential_in_10⁻⁶/K": null, "mean_Grüneisen_parameter_at_300_K_by_a_learned_potential": 0.84, "thermal_pressure_coefficient_at_300_K_by_a_learned_potential_in_MPa/K": 1.54, "Reuss_bulk_modulus_at_300_K_by_a_learned_potential_in_GPa": "12.0 (and 13.1 at 0 K without vibrations)", "heat_capacity_at_constant_pressure_at_300_K_by_a_learned_potential_in_J/(K·mol_of_atoms)": 23.5, "thermal_expansion_along_a_at_300_K_by_a_learned_potential_in_10⁻⁶/K": 40.9, "thermal_expansion_along_b_at_300_K_by_a_learned_potential_in_10⁻⁶/K": 40.9, "thermal_expansion_along_c_at_300_K_by_a_learned_potential_in_10⁻⁶/K": 40.9}, "structure": {"cell": {"a": 3.477}, "sites": [["Li", "2a", 0, 0, 0]], "relaxed_in": "r²SCAN", "starting_structure": "a measured one from the Crystallography Open Database"}, "notes_on_the_results": {"notes": ["At 300 K the mean linear coefficient is 40.9 × 10⁻⁶/K. The mean coefficient is 20.0 at 100 K, 35.9 at 200 K, 42.8 at 400 K and 43.8 at 500 K. By 700 K its mean length has changed by over 1.7%, beyond which this first-order theory isn't trusted. At face value, and if the crystal stays solid, it gives an average of 44.1 from 300 to 1000 K, which isn't counted as a result. The modes and the stiffness are kept as at 0 K, so a real crystal's coefficient usually rises further when hot.", "At 300 K the coefficient is the mean Grüneisen parameter, 0.84, times the heat capacity, 1.84 J/(K cm³), over three times the bulk modulus, 12.6 GPa by Reuss's bound, all at the volume that zero-point motion gives at 0 K. The first two multiply to the thermal pressure coefficient, by which the pressure rises at fixed volume: 1.54 MPa/K.", "The lowest third of the modes, at 113 cm⁻¹ on average, have a Grüneisen parameter of 0.50, and add 8.7 × 10⁻⁶/K to the mean coefficient. For the middle third (219 cm⁻¹) those are 0.90 and 14.6, and for the highest (287 cm⁻¹) 1.16 and 17.6.", "Zero-point motion changes the static crystal's volume by +2.28%, and warming to 300 K by a further +2.28%. That takes the bulk modulus from the static crystal's 13.1 GPa to 12.0. The heat capacity at 300 K is 22.8 J/(K·mol of atoms) at constant volume, and 23.5 at constant pressure."]}, "run_times": {"this_calculation": ["The learned potential PET-OMat, relaxation (1 atom): 8 s on 4 vCPUs (AMD EPYC).", "The learned potential PET-OMat, relaxation, and quasi-harmonic phonons in supercells (1-atom unit cell): 18 s on 4 vCPUs (AMD EPYC).", "Together these used 1.7 vCPU-minutes."]}}